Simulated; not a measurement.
{"formula": "Ag4ZnGa7", "space_group": "P-3m1", "property": "relaxed structure and formation energy", "method": {"name": "r²SCAN", "program": "dft", "known_error": "On alloys and other crystals with few anions or none in our tests, it missed measured formation enthalpies by 0.05 eV per atom and volumes by 1.5% on average. Its competing phases and elements may have used any of our builds. Put on one zero, their energies agreed within 0.13 meV per atom in nine of ten, but about one magnetic run in fifty ended in another state."}, "notes": ["A learned potential took the relaxation's first steps, and DFT finished it. No distortion of lower symmetry was looked for, except any that an order of spins or orbitals brings, so the crystal may be unstable against one.", "The hull is built from a list of measured and predicted phases of these elements, in the same method. Most of those were relaxed by a learned potential and then loosely by DFT, which in a few left the potential's cell as it was.", "In our tests the cohesive energies of 22 transition metals missed by 0.4 eV per atom on average, and a compound carries its elements' errors in proportion.", "The states at the Fermi level are averaged over about 0.1 eV.", "A label such as Ag1 counts that element's sites, in the structure's order.", "The formation energy is relative to fcc Ag, hcp Zn and α-Ga.", "Our list of phases has no other structure of this formula, so none was compared."], "values": {"formation_energy_eV_per_atom": 0.047, "energy_above_hull_meV_per_atom": 65, "cohesive_energy_eV_per_atom": 2.69, "band_gap_eV": 0.0, "states_at_fermi_level_per_eV_per_atom": 0.29, "unenhanced_sommerfeld_coefficient_mJ_per_K2_per_mol_of_atoms": 0.69, "density_g_per_cm3": 8.04, "volume_Å3_per_atom": 16.94, "magnetic_order": "none", "dimensions_of_bonding": 3, "is_polar": false, "nearest_neighbours_Å": {"Zn–Ga": 2.68, "Ga–Ga": 2.76, "Ag–Ga": 2.77}, "neighbours": {"Ag1 and Ag2": "6 Ga at 2.77 to 2.79 Å and 6 Ag at 3.03 Å [cuboctahedron]", "Zn": "6 Ga at 2.68 Å and 6 Zn at 3.03 Å [cuboctahedron]", "Ga1": "6 Ag at 2.79 Å and 6 Ga at 3.03 Å [cuboctahedron]", "Ga2 and Ga3": "9 Ga at 2.76 to 3.03 Å and 3 Ag at 2.77 Å [cuboctahedron]", "Ga4": "3 Zn at 2.68 Å, 3 Ag at 2.77 Å and 6 Ga at 3.03 Å [cuboctahedron]"}, "lowest_mixture_of_other_formulas": [{"formula": "Ag4ZnGa", "space_group": "Pnma", "share_of_atoms": 0.5, "formation_energy_eV_per_atom": -0.036, "structure_is_from": "Alexandria"}, {"formula": "Ga", "share_of_atoms": 0.5}], "energy_above_that_mixture_meV_per_atom": 65}, "structure": {"cell": {"a": 3.03, "c": 25.569}, "sites": [["Ag", "2d", "1/3", "2/3", 0.1636], ["Ag", "2d", "1/3", "2/3", 0.4148], ["Zn", "1a", 0, 0, 0], ["Ga", "1b", 0, 0, 0.5], ["Ga", "2c", 0, 0, 0.2474], ["Ga", "2d", "1/3", "2/3", 0.6691], ["Ga", "2d", "1/3", "2/3", 0.9204]], "relaxed_in": "r²SCAN", "before_relaxation": {"source": "a calculated one from the Alexandria database", "space_group": "P-3m1", "cell": {"a": 3.099, "c": 25.669}, "sites": [["Ag", "2d", "1/3", "2/3", 0.166], ["Ag", "2d", "1/3", "2/3", 0.4151], ["Zn", "1a", 0, 0, 0], ["Ga", "1b", 0, 0, 0.5], ["Ga", "2c", 0, 0, 0.25], ["Ga", "2d", "1/3", "2/3", 0.6687], ["Ga", "2d", "1/3", "2/3", 0.9184]]}}, "notes_on_the_results": {"notes": ["No lower state came from starting with parallel spins."]}, "run_times": {"relaxation_and_ground_state": ["The learned potential PET-MAD, first guess at the structure, which DFT may not use (12 atoms): 12 s on 4 vCPUs (AMD EPYC).", "r²SCAN single point, 5 runs (12 atoms): from 10 s (225 k-points, light settings) to 24 s (225 k-points, spin-polarised, light settings) on 4 vCPUs (AMD EPYC), summing to 84 s.", "r²SCAN relaxation, 2 runs (12 atoms, 5 steps): 11 s (225 k-points) and 14 s (512 k-points) on 16 vCPUs (AMD EPYC).", "r²SCAN single point with band energies (12 atoms, 338 k-points, bands at 122 k-points): 11 s on 16 vCPUs (AMD EPYC).", "Together these used 16 vCPU-minutes."]}}